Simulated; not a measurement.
{"formula": "Sc2Zr3Zn3", "space_group": "Immm", "property": "orbital make-up of the electronic states", "method": {"name": "r²SCAN, with Löwdin's projections of the states", "program": "our DFT code", "known_error": "In our tests on 61 crystals, our DFT code and VASP agreed within 0.05 eV on a centre and 1 point on a share nine times in ten, but another choice of orbitals often changes a share by 10 to 60% of itself, and typically moves a centre by 0.1 eV, or by 0.3 for an early metal's d and 0.7 for a metal's p."}, "notes": ["Our DFT code projects the states on free atoms' orbitals, made orthogonal by Löwdin's method, and our own script averages over energy, so counts and shares are approximate.", "A shell's centre is the mean energy of the middle 80% of its filled states, over all its element's atoms, and its marks are the means around their 10% and 90% points. Its count includes its share of the bonds, so a formally empty shell has one too.", "In our tests against measurement (in arXiv:1505.05245 and arXiv:2007.11150), r²SCAN put the d states of Zn and Cd 1.6 to 3.2 eV too high.", "Energies are from the Fermi level, and states are counted down to −17 eV. A shell may have gaps between its marks, so its centre is a mean and needn't be a level. Weight in a distant band can pull a mark far out, and the centre too.", "Densities of states are of both spins, and are converged to about 5%, except beside narrow peaks and in dips. Those at the Fermi level are averaged over about 0.1 eV, so beside a steep edge they take in its tail.", "The rest of the states lies in shells that aren't named, such as most elements' outer s, or in no orbital, as between the atoms. Most metals' empty p shells aren't projected on, so their neighbours' counts and shares take in part of that weight.", "The d shell of Sc is wide enough to take in part of the neighbours' states, so its weight in the filled states and at the Fermi level can be too high."], "structure": {"cell": {"a": 3.365, "b": 4.748, "c": 19.684}, "sites": [["Sc", "4i", 0, 0, 0.2329], ["Zr", "2a", 0, 0, 0], ["Zr", "4j", 0.5, 0, 0.3788], ["Zn", "2c", 0.5, 0.5, 0], ["Zn", "4j", 0.5, 0, 0.1182]], "relaxed_in": "r²SCAN", "starting_structure": "a calculated one from the Alexandria database"}, "values": {"filled_shells": {"Sc 3d": {"electrons_per_atom": 2.0, "centre_eV": -0.98, "lower_mark_eV": -2.8, "upper_mark_eV": -0.2}, "Zr 4d": {"electrons_per_atom": 3.4, "centre_eV": -1.4, "lower_mark_eV": -4.4, "upper_mark_eV": -0.2}, "Zn 3d": {"electrons_per_atom": 9.9, "centre_eV": -7.13, "lower_mark_eV": -7.3, "upper_mark_eV": -7.0}}, "states_at_the_fermi_level_per_eV_per_atom": 0.71, "mean_states_per_eV_per_atom_in_ranges_from_the_fermi_level": {"−1.5 to 0 eV": 0.95, "−0.3 to 0 eV": 1.03, "0 to 0.3 eV": 0.5, "0 to 1.5 eV": 0.77}, "shares_at_the_fermi_level_percent": {"Zr 4d": 58, "Sc 3d": 22, "Zn 3d": 1, "the rest": 18}, "states_at_the_fermi_level_per_eV_per_atom_of_its_element": {"Sc 3d": 0.64, "Zr 4d": 1.11, "Zn 3d": 0.014}}, "ground_state": {"method": "r²SCAN", "program": "our DFT code", "energy_above_hull_meV_per_atom": 57, "magnetic_order": "none"}, "notes_on_the_results": {"notes": ["Within 1.5 eV of the Fermi level the density of states, per eV and atom and averaged over about 0.1 eV, is highest (1.39) at +1.45 eV. Within 1.5 eV of the Fermi level it is lowest (0.37) at +0.45 eV."]}, "run_times": {"this_property": ["Our DFT code, r²SCAN single point with density of states (8 atoms, 11×11×11 k-mesh, 20×20×20 k-mesh for the density of states): 52 s on 16 vCPUs (AMD EPYC)."]}}